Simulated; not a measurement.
{"fragment": "C2H6", "formula": "C2H6", "face": "RuAl(100)", "about": "Part of a network of reactions for the thermal atomic layer deposition of RuAl on itself. The slab was cut from the crystal at rev-vdW-DF2's lattice (a = 2.993 Å), and is 8.8 Å thick, with its lowest 57% of atoms held and Al outermost. In rev-vdW-DF2 it had the lowest surface energy of 8 endings of 5 low-index faces that aren't polar, each in its smallest cell, at chemical potentials midway between those of the film's equilibria with its two neighbouring solids. In rev-vdW-DF2's tests of this slab with Cl, CO and an adatom, a finer k-mesh than the energies' moved an energy of adsorption by up to 0.02 eV (0.9%), a wider cell (where the site was the same) by 0.02 eV (0.9%), and more held layers by 0.02 eV (1.2%), where the percentages are of those energies' mean size.", "method": "Plane-wave PAW DFT. rev-vdW-DF2 made the structures and vibrations, from starts that learned potentials proposed, and r²SCAN+rVV10, optB88-vdW and RPBE are single points on those structures. optB88-vdW is close kin to rev-vdW-DF2, so their agreement shows little, and RPBE has no dispersion, so it binds large fragments too weakly. A star marks what is adsorbed. Each fragment is alone in its cell on a clean face, where a film that grows is crowded and rough. Energies are electronic, with no zero-point energy unless they say so. The slab is Al48Ru36, with its lowest 48 atoms held, in a cell of 1.07 nm² by 27.5 Å, with a dipole correction. Its k-mesh is 2×2 shifted for structures and 3×3 for energies, which are extrapolated from a Gaussian smearing of 0.2 eV. Each energy had a search for lower electronic states. rev-vdW-DF2's also tested for a magnet, and the other methods have spin only where it found one. Free molecules and solids were relaxed in rev-vdW-DF2 too, in cells and meshes of their own, and each method has one cutoff for them and the slab. Atoms count as bonded within 1.22 times the sum of their covalent radii plus 0.1 Å, and hollows of different stacking aren't told apart. Wavenumbers are with the slab held still, so by the reduced mass the stretch of a bond to one of its atoms is too low, by up to about half where that atom is much the lighter.", "search": "The learned potential PET-MAD relaxed 40 starts, which were made by docking it at random sites. It then tried 16 changes to the lowest. Another learned potential relaxed 96 more starts. DFT relaxed 5 of the proposed structures.", "known_errors": ["Against 9 binding energies of H, O and small molecules on Ru, Rh and Ir, derived from measurements, the mean absolute error was 0.33 eV (29% of the mean size) in rev-vdW-DF2, 0.49 (43%) in r²SCAN+rVV10, 0.33 (29%) in optB88-vdW and 0.29 (25%) in RPBE. In rev-vdW-DF2, all of them were too strong. RPBE's error is mostly that of NH₃ and two alkanes, which it binds too weakly or not at all. In rev-vdW-DF2, 7 differences between them of over 0.2 eV (0.61 on average) were 25% off, and 100% had the right sign. So rev-vdW-DF2 missed our pass mark (0.2 eV and 25%, with differences under 50% off and 85% right in sign). Trends between faces are barely tested. No measured case had a halogen, a precursor or a large ligand, or was on Mo or a compound.", "A random 75 early fragments were searched again, about three times as hard and from another seed. In rev-vdW-DF2 that found a state over 0.1 eV lower (3% of a mean formation energy) in 6 of them, by at most 0.8 eV. The larger ones among them had had about 50 to 65 starts on PET-MAD, where later ones have 112."], "adsorption_energy_eV": {"reaction": "C2H6(g) → C2H6*", "rev-vdW-DF2": -0.2, "r²SCAN+rVV10": -0.21, "optB88-vdW": -0.25, "RPBE": 0.08, "range": "0.33 eV, 178% of their mean size (0.05 eV without RPBE)", "signs": "differ, but only by RPBE's"}, "formation_energy_eV": {"reaction": "2 CH4(g) → C2H6* + H2(g)", "rev-vdW-DF2": 0.51, "r²SCAN+rVV10": 0.59, "optB88-vdW": 0.46, "RPBE": 0.9, "range": "0.44 eV, 72% of their mean size (0.13 eV without RPBE)", "signs": "agree"}, "desorption": {"about": "Whole, by detailed balance with an ideal gas, assuming that every collision sticks with no barrier, on 15 sites a nm². It may react sooner. The adsorbate's atoms vibrate harmonically on a rigid slab, with imaginary modes and those under 50 cm⁻¹ raised to that, which understates the entropy of what is loosely bound.", "°C": [200, 300, 400], "rev-vdW-DF2_zero_point_change_on_adsorbing_eV": 0.01, "free_energy_of_adsorption_at_10_Pa_eV": {"rev-vdW-DF2": [0.72, 0.9, 1.08], "r²SCAN+rVV10": [0.71, 0.89, 1.07], "optB88-vdW": [0.68, 0.86, 1.03]}, "log10_rate_constant_per_s": {"rev-vdW-DF2": [11.9, 12.1, 12.2], "r²SCAN+rVV10": [11.8, 12.0, 12.1], "optB88-vdW": [11.4, 11.7, 11.8], "range": [0.5, 0.4, 0.4]}, "unbound_at_this_structure_or_too_weakly_bound_for_a_rate_in": ["RPBE"]}, "in_rev-vdW-DF2": {"bonded": "no bond to the slab", "bonds_to_the_slab_Å": "none, and the nearest contact is 2.82 Å", "own_bonds_Å": {"C1–H2": 1.1, "C1–H3": 1.1, "C1–H4": 1.1, "C1–C5": 1.52, "C5–H6": 1.1, "C5–H7": 1.1, "C5–H8": 1.1}, "bader_charge_e": -0.06, "bader_charges_e": {"C1": 0.03, "H2": -0.01, "H3": -0.04, "H4": -0.01, "C5": 0.03, "H6": -0.01, "H7": -0.04, "H8": -0.01}, "work_function_eV": {"clean": 3.36, "with_it": 3.25}, "largest_move_of_a_slab_atom_Å": 0.01, "wavenumbers_cm-1": "12 21 37 54 68 93 301 788 798 986 1166 1178 1351 1361 1436 1441 1445 1447 2906 2907 2967 2973 3002 3011", "structure_Å": "C1 0.00 0.00 3.59; H2 0.93 0.57 3.48; H3 -0.06 -0.71 2.74; H4 0.08 -0.60 4.51; C5 -1.22 0.92 3.63; H6 -2.15 0.34 3.70; H7 -1.28 1.54 2.72; H8 -1.18 1.60 4.49"}, "run_times": ["a search for a fragment's poses with the learned potential PET-MAD (92 atoms): 190 s on 16 vCPUs (AMD EPYC).", "relaxations with a learned potential, and not DFT (92 atoms): 8 s on one shared H100.", "rev-vdW-DF2 relaxation of a slab, 6 runs (84 to 92 atoms): 28 to 384 s each on 16 vCPUs (AMD EPYC).", "rev-vdW-DF2 single point on a slab, with a search for lower electronic states, 3 runs (84 to 92 atoms): 16 to 354 s each on 16 vCPUs (AMD EPYC).", "r²SCAN+rVV10 single point on a slab, with a search for lower electronic states, 2 runs (84 to 92 atoms): 105 to 176 s each on 16 vCPUs (AMD EPYC).", "optB88-vdW single point on a slab, with a search for lower electronic states, 2 runs (84 to 92 atoms): 30 to 64 s each on 16 vCPUs (AMD EPYC).", "RPBE single point on a slab, with a search for lower electronic states, 2 runs (84 to 92 atoms): 25 to 70 s each on 16 vCPUs (AMD EPYC).", "rev-vdW-DF2 force constants of an adsorbate by finite differences in the DFT code, 2 runs (92 atoms): 467 to 541 s each on 16 vCPUs (AMD EPYC)."]}